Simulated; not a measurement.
{"reaction": "LaEt3 → LaEt2 + Et", "what": "Loss of Et from triethyllanthanum as a radical, in the gas", "ligands": {"Et": "ethyl"}, "about": "Each species is calculated as one uncharged molecule in vacuum, in its lowest form found, whatever its form in a real solid, liquid or vapour. Molecules are chosen to fill series, and some have never been made.", "series": ["Loss of Et from MEt3 as a radical, in the gas", "Loss of X from LaX3 as a radical, in the gas", "Loss of Et from LaEtZ2 as a radical, in the gas"], "method": {"program": "The DFT code, in Gaussian basis sets, with all electrons and scalar relativity (X2C).", "structures": "Shapes, conformers and spins were searched with the learned potential OrbMol-v2. The lowest few of each spin were then relaxed in PBE0-D3(BJ), which also gave the harmonic vibrations. That used x2c-TZVPPall on C and H, and the energies' basis on other atoms.", "energies": "Single points on those structures, each with a search for lower electronic states, in x2c-TZVPPall (quadruple zeta from K on) with added diffuse functions, and with no counterpoise correction. Open shells are unrestricted, and so is a singlet where that lowers it. Each species has the spin that is lowest in ωB97M-V, which is the main method. ωB97M(2) is a double hybrid. Its second-order term can fail badly for a partly filled d shell, above all in the first row.", "CCSD(T)": "On restricted Hartree–Fock orbitals, in x2c-TZVPPall, plus MP2's change on going to x2c-QZVPPall with added diffuse functions. Hf to Hg instead have cc-pwCVTZ-PP and cc-pwCVQZ-PP, with core potentials. The valence is correlated, with any shells just under it, and the rest is frozen. It isn't extrapolated to a complete basis.", "thermal_terms": "An ideal gas at 1 bar, of rigid rotors with PBE0-D3(BJ)'s unscaled harmonic vibrations. The entropy of modes under about 100 cm⁻¹ is damped by Grimme's formula. Only one conformer counts, so entropies and free energies of floppy molecules are rough. All the methods share these terms, and the spin–orbit shift.", "charges_and_bond_orders": "Intrinsic charges and spin populations come from the DFT code's own form of intrinsic atomic orbitals, and bond orders are Wiberg–Mayer indices in similar orbitals.", "spin_orbit_coupling": "Its shift is that of self-consistent two-component PBE0, in a triple-zeta basis with spin–orbit core potentials on heavy atoms. A light degenerate radical has its first-order lowering instead, and a free F, Cl or Br atom has its hydride's shift plus that lowering (an atom's from the DFT code's built-in PBE atom)."}, "check_against_measurements": "This reaction counts as unchecked, as the check had too few cases like it. On 30 measured transition metals' bond enthalpies (nearly all to F, Cl or methyl, and none of them to Zr or Hf), ωB97M-V is off by a mean of 18 kJ/mol (4.8%), and passes the marks that were set beforehand.", "check_of_the_search": "Of 139 random reactions that were searched again, with 2.5 times the effort and other random starts, 0 of 263 species and 2 of 32 saddles came out over 4 kJ/mol lower. The largest fall in a barrier was 41 kJ/mol (13%). The reaction enthalpies moved by a mean of 0.1 kJ/mol (0.04%). That leaves out 1 whose repeat hadn't ended.", "products_less_reactants": {"enthalpy_at_298_K_kJ_per_mol": {"ωB97M-V": 270.9, "PBE0-D3(BJ)": 253.5, "r²SCAN-D4": 241.6, "ωB97M(2)": 259.4, "CCSD(T)": 259.1}, "agreement": "The 5 values agree on its sign. They span 29 kJ/mol, or 11% of ωB97M-V's.", "its_parts_kJ_per_mol": {"ωB97M-V electronic energy": 276.2, "spin–orbit shift": 0.1, "PBE0-D3(BJ) zero-point energy": -7.0, "heating to 298 K": 1.6}, "PBE0-D3(BJ)_entropy_at_298_K_J_per_mol_K": 189, "ωB97M-V_Gibbs_energy_at_1_bar_kJ_per_mol": {"298 K": 215, "500 K": 174, "700 K": 134}, "D3(BJ)_dispersion's_part_of_PBE0's_value_kJ_per_mol": 11.4}, "the_broken_bond_in_PBE0-D3(BJ)": {"ligand": "Et", "distances_Å": {"La–C": 2.468}, "bond_order": 0.8, "relaxed_force_constant_N_per_m": 122, "ligand's_intrinsic_charge_e": -0.35, "ligand's_Bader_charge_e": -0.6, "electronic_energy_to_part_the_unrelaxed_fragments_kJ_per_mol": 302, "their_relaxation_afterwards_kJ_per_mol": {"the rest": -9, "the ligand": -35}}, "ceilings_on_the_rate": {"method": "A rough ceiling, as no path was searched: the equilibrium constant, times the rate at which the two products would rejoin if every collision of hard spheres 5 Å across did so, and at most kT/h. A barrier to rejoining, a change of spin or the need to line up makes the real rate lower, perhaps by powers of ten. It's the forward rate alone, in the high-pressure limit, so a small molecule at a reactor's pressure can be far slower, and a surface far faster. The rates aren't checked against measurements, and an error of 10 kJ/mol changes one 8-fold at 300 °C. The methods share their entropies, whose error can be tenfold too, and isn't in the spread.", "200 °C": {"log10_of_the_rate_per_s": {"ωB97M-V": -9.9, "PBE0-D3(BJ)": -8.0, "r²SCAN-D4": -6.7, "ωB97M(2)": -8.7, "CCSD(T)": -8.6}, "spread_across_methods_in_powers_of_ten": 3.2, "in_ωB97M-V": {"set_by": "the products' parting", "ΔH_kJ_per_mol": 269, "log10_of_the_prefactor_of_exp(−ΔH/RT)_per_s": 19.8}}, "300 °C": {"log10_of_the_rate_per_s": {"ωB97M-V": -4.7, "PBE0-D3(BJ)": -3.1, "r²SCAN-D4": -2.0, "ωB97M(2)": -3.6, "CCSD(T)": -3.6}, "spread_across_methods_in_powers_of_ten": 2.7, "in_ωB97M-V": {"set_by": "the products' parting", "ΔH_kJ_per_mol": 268, "log10_of_the_prefactor_of_exp(−ΔH/RT)_per_s": 19.7}}, "400 °C": {"log10_of_the_rate_per_s": {"ωB97M-V": -1.0, "PBE0-D3(BJ)": 0.3, "r²SCAN-D4": 1.3, "ωB97M(2)": -0.1, "CCSD(T)": -0.1}, "spread_across_methods_in_powers_of_ten": 2.3, "in_ωB97M-V": {"set_by": "the products' parting", "ΔH_kJ_per_mol": 267, "log10_of_the_prefactor_of_exp(−ΔH/RT)_per_s": 19.7}}}, "species": [{"species": "LaEt3", "name": "triethyllanthanum", "formula": "C6H15La", "spin": "singlet", "starts_relaxed": {"by the learned potential": 32, "by DFT, until clearly higher": 4}, "in_PBE0-D3(BJ)": {"bonds_to_the_centre": [{"ligand": "Et", "count": 3, "distances_Å": {"La–C": 2.468}, "bond_order": 0.8, "relaxed_force_constant_N_per_m": 122, "ligand's_intrinsic_charge_e": -0.35}], "angles_degrees": {"C–La–C": [119]}, "centre's_charge_e": {"intrinsic": 1.04, "Bader": 1.8}, "dipole_moment_D": 1.23, "highest_filled_level_eV": -5.54, "orbital_gap_eV": 4.75, "zero_point_energy_kJ_per_mol": 487.4, "entropy_at_298_K_J_per_mol_K": 466, "strongest_harmonic_infrared_bands_[cm⁻¹,km/mol]": [[445, 128], [853, 98], [2609, 548], [3054, 94], [3130, 78]], "atoms_Å": "La 0.000 0.000 0.000; C 0.560 -0.728 2.739; C 1.149 -1.503 1.584; H -0.091 0.150 2.429; H 1.300 -0.255 3.387; H -0.112 -1.312 3.371; H 0.833 -2.549 1.579; H 2.240 -1.463 1.568; C 0.749 2.789 -0.119; C 1.305 1.783 -1.098; H 0.149 3.576 -0.579; H 0.033 2.349 0.647; H 1.502 3.267 0.510; H 2.392 1.693 -1.031; H 1.032 2.010 -2.131; C -2.888 0.082 -0.076; C -2.099 -0.754 -1.055; H -3.540 -0.496 0.581; H -3.491 0.866 -0.538; H -2.249 0.666 0.661; H -2.252 -0.440 -2.090; H -2.326 -1.819 -0.972"}}, {"species": "LaEt2", "name": "diethyllanthanum", "formula": "C4H10La", "spin": "doublet", "⟨S²⟩_in_ωB97M-V": 0.751, "starts_relaxed": {"by the learned potential": 32, "by DFT, until clearly higher": 3}, "in_PBE0-D3(BJ)": {"bonds_to_the_centre": [{"ligand": "Et", "count": 2, "distances_Å": {"La–C": 2.418}, "bond_order": 0.88, "relaxed_force_constant_N_per_m": 133, "ligand's_intrinsic_charge_e": -0.3}], "angles_degrees": {"C–La–C": [109]}, "centre's_charge_e": {"intrinsic": 0.6, "Bader": 1.2}, "centre's_intrinsic_spin_population": 0.99, "dipole_moment_D": 0.77, "highest_filled_level_eV": -3.36, "orbital_gap_eV": 2.0, "zero_point_energy_kJ_per_mol": 324.6, "entropy_at_298_K_J_per_mol_K": 399, "strongest_harmonic_infrared_bands_[cm⁻¹,km/mol]": [[412, 84], [426, 42], [1439, 49], [2686, 172], [3058, 48]], "atoms_Å": "La 0.000 0.000 0.000; C 0.821 0.017 -2.757; C 1.222 -1.074 -1.789; H 0.492 -0.327 -3.740; H -0.066 0.621 -2.410; H 1.614 0.753 -2.909; H 0.773 -2.041 -2.034; H 2.302 -1.200 -1.711; C -0.900 -1.176 2.466; C -1.386 -1.640 1.111; H -0.644 -1.972 3.170; H -1.612 -0.511 2.960; H 0.059 -0.584 2.420; H -2.470 -1.594 1.008; H -1.054 -2.654 0.870"}}, {"species": "Et", "name": "ethyl radical", "formula": "C2H5", "smiles": "[CH2]C", "spin": "doublet", "⟨S²⟩_in_ωB97M-V": 0.753}], "run_times": ["search over shapes, conformers and spins, with the learned potential OrbMol-v2, 3 runs (7 to 22 atoms): 14 to 189 s each on 4 vCPUs (AMD EPYC, Intel Xeon).", "PBE0-D3(BJ) relaxations and vibrations, in the DFT code, 2 runs (15 to 22 atoms): 468 to 674 s each on 8 vCPUs (AMD EPYC).", "single points in four functionals, with PBE0's charges and bond orders, in the DFT code, 2 runs (15 to 22 atoms): 243 to 415 s each on 8 vCPUs (AMD EPYC).", "PBE0-D3(BJ) relaxations and vibrations, in the DFT code (7 atoms): 20 s on 4 vCPUs (AMD EPYC).", "single points in four functionals, with PBE0's charges and bond orders, in the DFT code (7 atoms): 19 s on 4 vCPUs (AMD EPYC).", "PBE0 single points without and with spin–orbit coupling, in the DFT code (22 atoms): 13 s on 8 vCPUs (AMD EPYC).", "CCSD(T) in a triple-zeta basis, and MP2 in a quadruple-zeta one, in the DFT code (22 atoms): 482 s on 32 vCPUs (AMD EPYC).", "PBE0 single points without and with spin–orbit coupling, in the DFT code, 2 runs (7 to 15 atoms): 6 to 86 s each on 4 vCPUs (AMD EPYC).", "CCSD(T) in a triple-zeta basis, and MP2 in a quadruple-zeta one, in the DFT code (15 atoms): 1,618 s on 16 vCPUs (AMD EPYC).", "CCSD(T) in a triple-zeta basis, and MP2 in a quadruple-zeta one, in the DFT code (7 atoms): 9 s on 4 vCPUs (AMD EPYC).", "PBE0-D3(BJ) single points of the two unrelaxed fragments, in the DFT code (15 atoms): 22 s on 8 vCPUs (AMD EPYC)."]}